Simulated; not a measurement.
{"formula": "C12H10N2O4SZn", "space_group": "C2/c", "property": "effective masses", "method": {"name": "r²SCAN+rVV10 without spin–orbit coupling or phonons, as the bare bands' conductivity masses, averaged over each edge's carriers at 300 K", "program": "The DFT code and BoltzTraP2 26.3.1"}, "notes": ["A carrier's mass is the harmonic mean over directions.", "The distance to the next band is the least at one k-point, among the states within 0.1 eV of the edge.", "Values are capped at 50 mₑ. A heavier mass is only rough, and the interpolation's noise can make it far too light.", "Coordinates of k are in the reciprocal axes of the conventional cell.", "The remaining notes are on the crystal's structure and ground state.", "The gap in r²SCAN+rVV10 is typically 20 to 30% too narrow, by our tests."], "caution": "Some of these results are doubtful; see the notes after them.", "values": {"electron_mass_mₑ": 8.4, "electron_masses_by_direction_mₑ": {"at 18° from [10−1]": 3.5, "at 34° from the normal to the bc plane": 16, "along b": "over 50"}, "electron_mass_within_layers_mₑ": 5.7, "electron_density_of_states_mass_mₑ": 13, "effective_density_of_conduction_states_at_300_K_per_cm3": 1.2e+21, "conduction_bottom_at": "zone-boundary point k = (0.5, 0.5, −0.5)", "distance_to_the_next_conduction_band_eV": 0.0, "hole_mass_mₑ": 2.2, "hole_masses_by_direction_mₑ": {"along a": 0.75, "along b": "over 50", "normal to the ab plane": "over 50"}, "hole_mass_within_layers_mₑ": 1.5, "hole_density_of_states_mass_mₑ": 6.0, "effective_density_of_valence_states_at_300_K_per_cm3": 3.7e+20, "valence_top_at": "zone-boundary point k = (0.5, 0.5, −0.5)", "distance_to_the_next_valence_band_eV": 0.0}, "structure": {"cell": {"a": 4.86, "b": 15.242, "c": 16.127, "beta": 95.12}, "sites": [["N", "8f", 0.1329, 0.1046, 0.1571], ["H", "8f", -0.0008, 0.2122, 0.8627], ["H", "8f", 0.0831, 0.0006, 0.0754], ["H", "8f", 0.1285, 0.433, 0.0291], ["H", "8f", 0.1729, 0.3197, 0.4325], ["H", "8f", 0.2025, 0.2162, 0.2299], ["Zn", "4e", 0, 0.0336, 0.25], ["C", "8f", 0.0257, 0.3188, 0.9532], ["C", "8f", 0.0858, 0.2757, 0.8802], ["C", "8f", 0.1593, 0.3989, 0.9716], ["C", "8f", 0.167, 0.2848, 0.4911], ["C", "8f", 0.177, 0.0648, 0.0851], ["C", "8f", 0.2543, 0.3159, 0.8275], ["O", "8f", 0.183, 0.3662, 0.3074], ["O", "8f", 0.1712, 0.4767, 0.1988], ["S", "4e", 0, 0.4179, 0.25]], "relaxed_in": "r²SCAN+rVV10", "starting_structure": "a measured one from the Crystallography Open Database"}, "ground_state": {"method": "r²SCAN+rVV10", "program": "dft", "energy_above_hull_meV_per_atom": 241, "magnetic_order": "none"}, "notes_on_the_results": {"notes": ["Electrons, whose edge lies at the zone-boundary point k = (0.5, 0.5, −0.5): 3.50 mₑ at 18° from [10−1], 15.5 at 34° from the normal to the bc plane and 190 along b, with a harmonic mean of 8.43. Within the layers the mass runs from 3.50 mₑ at 18° from [10−1] to 15.5 at 34° from the normal to the bc plane, with a harmonic mean of 5.70. Their density-of-states mass, with all bands and valleys, is 12.9 mₑ. At the edge's own wavevector, the next band lies 0.07 eV higher. Among the states within 0.1 eV of the edge, that vertical distance falls to zero.", "Holes, whose edge lies at the zone-boundary point k = (0.5, 0.5, −0.5): 0.75 mₑ along a, 71 along b and 230 normal to the ab plane, with a harmonic mean of 2.22. Within the layers the mass runs from 0.75 mₑ along a to 230 normal to the ab plane, with a harmonic mean of 1.49, or 1.48 with the heavier counted as 50. Their density-of-states mass, with all bands and valleys, is 6.04 mₑ. At the edge's own wavevector, the next band lies 0.03 eV lower. Among the states within 0.1 eV of the edge, that vertical distance falls to zero."], "on_the_method": {"known_error": "We have no test on bands as narrow as its electrons', whose masses depend strongly on the functional, and whose real carriers often hop as small polarons, while in our tests the holes' masses of nine semiconductors were 13% off HSE06's."}}, "run_times": {"this_property": ["r²SCAN+rVV10 single point with band energies, 5 runs (60 atoms, 20 k-points): from 16 s (bands at 34 k-points) to 95 s (bands at 320 k-points) on 16 vCPUs (AMD EPYC), summing to 5.1 min.", "BoltzTraP2, band interpolation and Boltzmann transport (60 atoms, 10 bands, 472 irreducible k-points): 5 s on 4 vCPUs (AMD EPYC).", "Together these used 82 vCPU-minutes."]}}